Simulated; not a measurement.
{"formula": "Ca2HfZrN4", "space_group": "P2/m", "property": "Seebeck coefficient against doping and temperature", "of": {"carriers": "holes"}, "method": {"name": "Boltzmann equation at a constant relaxation time, on r²SCAN's bands with spin–orbit coupling", "program": "The DFT code and BoltzTraP2 26.3.1", "known_error": "In our tests on 18 doped crystals with gaps under 1 eV in r²SCAN, it missed 76 measured coefficients by 24 μV/K in the median, and nine in ten by under 100."}, "notes": ["BoltzTraP2 interpolated the bands from 445 k-points that symmetry leaves distinct, and misses further points near the edges by about 1 meV.", "Each mass is that of one parabolic band with as many holes and the same conductivity or Seebeck coefficient. Those are of the holes alone, and count the undoped crystal's own among them.", "The values without an axis are for grains of all orientations side by side. In so low a symmetry the axes are the conductivity's principal ones, which are found anew at each doping and temperature.", "While one sign of carrier conducts, the coefficient depends on how the relaxation time changes with energy, and not on its length. The second set of values has scattering in proportion to the density of states, which in doped crystals missed measurements by more, nearly always falling short, and sometimes had the wrong sign.", "Doping only moves the Fermi level in the static crystal's bands, which is crude at 10²¹ per cm³. Phonon drag and polarons are left out, and whether the crystal can be so doped or so heated isn't calculated."], "caution": "Some of these results are doubtful; see the notes after them.", "values": {"net_doping_per_cm3": [1e+18, 1e+19, 1e+20, 1e+21], "seebeck_coefficient_microvolt_per_K": {"300 K": [444, 258, 113, 38], "600 K": [563, 368, 188, 79], "900 K": [252, 432, 252, 122]}, "seebeck_coefficient_with_scattering_by_density_of_states_microvolt_per_K": {"300 K": [351, 170, 63, -4], "600 K": [471, 279, 116, 4], "900 K": [186, 336, 161, 23]}, "seebeck_coefficient_by_axis_microvolt_per_K": {"best conducting": {"300 K": [443, 257, 113, 33], "600 K": [561, 366, 186, 72], "900 K": [290, 428, 246, 115]}, "second": {"300 K": [444, 259, 114, 33], "600 K": [562, 367, 186, 72], "900 K": [296, 429, 247, 116]}, "third": {"300 K": [445, 257, 110, 54], "600 K": [567, 374, 198, 98], "900 K": [119, 445, 272, 140]}}, "conductivity_over_relaxation_time_1e18_per_ohm_m_s": {"300 K": [0.051, 0.5, 4.8, 33], "600 K": [0.046, 0.46, 4.4, 32], "900 K": [0.07, 0.41, 4.0, 30]}, "conductivity_over_relaxation_time_by_axis_1e18_per_ohm_m_s": {"best conducting": {"300 K": [0.063, 0.61, 5.8, 38], "600 K": [0.057, 0.56, 5.4, 37], "900 K": [0.081, 0.5, 4.7, 35]}, "second": {"300 K": [0.062, 0.6, 5.8, 38], "600 K": [0.056, 0.56, 5.4, 37], "900 K": [0.08, 0.49, 4.7, 35]}, "third": {"300 K": [0.029, 0.28, 2.6, 24], "600 K": [0.026, 0.26, 2.5, 23], "900 K": [0.049, 0.25, 2.4, 22]}}, "undoped_seebeck_coefficient_microvolt_per_K": {"600 K": -249, "900 K": -204}, "undoped_seebeck_coefficient_with_scattering_by_density_of_states_microvolt_per_K": {"600 K": -201, "900 K": -210}, "undoped_seebeck_coefficient_by_axis_microvolt_per_K": {"best conducting": {"600 K": -180, "900 K": -156}, "second": {"600 K": -163, "900 K": -148}, "third": {"600 K": -450, "900 K": -335}}, "undoped_conductivity_over_relaxation_time_1e18_per_ohm_m_s": {"600 K": 0.0024, "900 K": 0.065}, "undoped_conductivity_over_relaxation_time_by_axis_1e18_per_ohm_m_s": {"best conducting": {"600 K": 0.0027, "900 K": 0.071}, "second": {"600 K": 0.0026, "900 K": 0.069}, "third": {"600 K": 0.002, "900 K": 0.055}}, "undoped_carriers_of_each_sign_per_cm3": {"600 K": 1.9e+16, "900 K": 5.4e+17}, "fermi_level_below_the_valence_band_top_eV": {"300 K": [-0.06, 0.0, 0.1, 0.34], "600 K": [-0.19, -0.07, 0.07, 0.32], "900 K": [-0.34, -0.17, 0.02, 0.29]}, "conductivity_mass_in_electron_masses": {"300 K": [0.55, 0.56, 0.59, 0.85], "600 K": [0.61, 0.61, 0.64, 0.88], "900 K": [0.68, 0.69, 0.71, 0.93]}, "seebeck_mass_in_electron_masses": {"300 K": [0.68, 0.72, 0.9, 1.3], "600 K": [0.86, 0.87, 0.94, 1.4], "900 K": [1.0, 1.0, 1.1, 1.5]}, "highest_power_factor_over_relaxation_time_1e10_W_per_m_K2_s": {"300 K": 6.1, "600 K": 20, "900 K": 45}, "doping_at_that_power_factor_per_cm3": {"300 K": 1e+20, "600 K": 1e+21, "900 K": 1e+21}, "seebeck_coefficient_at_that_power_factor_microvolt_per_K": {"300 K": 111, "600 K": 79, "900 K": 122}, "with_a_coefficient_of_at_least_100_microvolt_per_K": {"highest_power_factor_over_relaxation_time_1e10_W_per_m_K2_s": {"600 K": 18}, "doping_at_that_power_factor_per_cm3": {"600 K": 4e+20}, "seebeck_coefficient_at_that_power_factor_microvolt_per_K": {"600 K": 101}}, "gap_of_these_bands_eV": 0.8}, "structure": {"cell": {"a": 5.706, "b": 3.294, "c": 5.904, "beta": 108.8}, "sites": [["Ca", "1a", 0, 0, 0], ["Ca", "1e", 0.5, 0.5, 0], ["Hf", "1f", 0, 0.5, 0.5], ["Zr", "1g", 0.5, 0, 0.5], ["N", "2m", 0.236, 0, 0.7137], ["N", "2n", 0.26, 0.5, 0.2859]], "relaxed_in": "r²SCAN", "starting_structure": "a calculated one from the Alexandria database"}, "ground_state": {"method": "r²SCAN", "program": "dft", "energy_above_hull_meV_per_atom": 1, "magnetic_order": "none"}, "notes_on_the_results": {"notes": ["The undoped crystal's own electrons and holes change the coefficient by 10 μV/K or more up to 10¹⁸ per cm³ at 900 K, and the second set's often at heavier doping and lower temperature too. Those values hang on the gap, and on giving electrons and holes the same relaxation time. r²SCAN usually makes a gap too narrow. HSE06 gives these bands a gap of 1.37 eV.", "The bands have a gap of 0.80 eV, against a gap of 0.83 eV without spin–orbit coupling.", "Within 0.3 eV of their top, the valence bands have maxima at Γ (one valley), at Γ (one valley, 0.06 eV lower) and at Γ (one valley, 0.29 eV lower).", "The undoped values hang on the gap, and the coefficient above all on the assumption that electrons and holes have the same relaxation time. At 600 K they hold only for a perfect crystal, since a real one's defects can outnumber so few carriers. At 300 K the gap is too wide for the sums to give them.", "The highest power factor is sought among the dopings of 10¹⁷ to 10²¹ per cm³ that give the coefficient the carriers' own sign, and leave the Fermi level within 0.5 eV of the gap. At 600 and 900 K it is still rising at one of those limits. At 600 K its coefficient is under 100 μV/K in size, so the carriers' own conduction of heat would leave a poor thermoelectric.", "The remaining notes are on the crystal's structure and ground state.", "At its size, the gap in r²SCAN is typically 20 to 40% too narrow, by our tests, and can be under half the real one."]}, "run_times": {"this_property": ["r²SCAN+SOC single point with band energies, 3 runs (8 atoms, 168 k-points): from 19 s (bands at 113 k-points) to 23 s (bands at 206 k-points) on 16 vCPUs (AMD EPYC), summing to 62 s.", "BoltzTraP2, band interpolation and Boltzmann transport (8 atoms, 7 bands, 445 irreducible k-points): 9 s on 4 vCPUs (Intel Xeon).", "BoltzTraP2, band interpolation and search for valleys (8 atoms, 7 bands, 445 irreducible k-points): 6 s on 4 vCPUs (Intel Xeon).", "Together these used 18 vCPU-minutes."]}}